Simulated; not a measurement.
{"formula": "DyAl3", "space_group": "Pm-3m", "property": "electric field gradients and quadrupole couplings", "method": {"name": "r²SCAN", "program": "our DFT code", "known_error": "In our tests on 74 crystals, 83 quadrupole couplings of various elements lay typically 10% from the measured ones, and within 25% four times in five, though small ones can be far off."}, "notes": ["The gradients are for atoms at rest. Vzz is the tensor's principal value of largest size. A coupling is the size of eQVzz/h, for the isotope's tabulated quadrupole moment Q (Stone, IAEA, INDC(NDS)-0833, 2021).", "In our tests on five metals of lanthanides with 4f in the core, each relaxed in both codes, our DFT code's and VASP's gradients at atoms other than the lanthanide and Pt differed by up to a quarter, and small ones and their asymmetries by more.", "Any hyperfine field from the 4f moments of Dy is left out.", "The remaining notes are on the crystal's structure and ground state.", "Dy is calculated as trivalent, with its 4f electrons held in the core, so their moment and levels are left out. Its PAW file is pslibrary's, regenerated with an added f projector that was set by agreement with VASP."], "caution": "The crystal's structure or ground state is in some doubt; see the notes after the results.", "structure": {"cell": {"a": 4.232}, "sites": [["Dy", "1a", 0, 0, 0], ["Al", "3c", 0, 0.5, 0.5]], "relaxed_in": "r²SCAN", "starting_structure": "a calculated one from the Materials Project"}, "values": {"sites": {"Dy": {"Vzz_1e21_V_per_m2": 0.0}, "Al": {"Vzz_1e21_V_per_m2": 2.12, "asymmetry": 0.0, "Vzz_axis": "along ⟨100⟩", "isotope": "27Al", "quadrupole_coupling_size_MHz": 7.5, "highest_NQR_line_MHz": 2.25}}}, "ground_state": {"method": "r²SCAN", "program": "our DFT code", "energy_above_hull_meV_per_atom": 16, "magnetic_order_without_4f_moments": "none"}, "notes_on_the_results": {"notes": ["Among the atoms of Al, Vzz lies along 3 different directions.", "By Löwdin's projections, Al's p orbital along the axis of Vzz holds 0.61 electrons, and the two across it 0.74 each on average. These counts move charge from anions to cations, so they compare only between sites with like neighbours, and to about 0.03 electron. In our tests an imbalance of under 0.2 electron followed the gradient poorly.", "The remaining notes are on the crystal's structure and ground state.", "The crystal lies 16 meV per atom above another structure of this formula, one from the Materials Project in space group P6_3/mmc."]}, "run_times": {"this_property": ["Our DFT code, r²SCAN single point with electric field gradients, 2 runs (4 atoms): 5 s (5,324 k-points) and 10 s (13,718 k-points) on 4 vCPUs (AMD EPYC).", "Our DFT code, r²SCAN single point (4 atoms, 2,916 k-points): 5 s on 4 vCPUs (AMD EPYC).", "Together these used 80 vCPU-seconds."]}}